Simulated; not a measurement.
{"fragment": "TiH(NH2)F", "formula": "TiH3NF", "face": "TiN(100)", "about": "Part of a network of reactions for the thermal atomic layer deposition of TiN on itself. The slab was cut from the crystal at rev-vdW-DF2's lattice (a = 4.230 Å), and is 6.4 Å thick, with its lowest 50% of atoms held and N and Ti outermost. In rev-vdW-DF2 it had the lowest surface energy of 6 endings with the film's own formula, of 6 low-index faces that aren't polar, each in its smallest cell. In rev-vdW-DF2's tests of this slab with Cl, CO and an adatom, a finer k-mesh than the energies' moved an energy of adsorption by up to 0.03 eV (1.4%), a wider cell (where the site was the same) by 0.010 eV (0.5%), and more held layers by 0.12 eV (6.2%), where the percentages are of those energies' mean size. Its low work function can bring the program's warning of density in the vacuum, but 7.5 Å more vacuum moved the energies of NH₃, NH₂ and Br by under 0.001 eV (0.1% of their binding). Vibrations are taken on a rigid slab, so by the reduced mass the stretch of a bond to one of its N, other than H's, can be a quarter or more too low.", "method": "Plane-wave PAW DFT. rev-vdW-DF2 made the structures and vibrations, from starts that learned potentials proposed, and r²SCAN+rVV10, optB88-vdW and RPBE are single points on those structures. optB88-vdW is close kin to rev-vdW-DF2, so their agreement shows little, and RPBE has no dispersion, so it binds large fragments too weakly. A star marks what is adsorbed. Each fragment is alone in its cell on a clean face, where a film that grows is crowded and rough. Energies are electronic, with no zero-point energy unless they say so. The slab is Ti48N48, with its lowest 48 atoms held, in a cell of 1.07 nm² by 22.5 Å, with a dipole correction. Its k-mesh is 2×2 shifted for structures and 3×3 for energies, which are extrapolated from a Gaussian smearing of 0.2 eV. Each energy had a search for lower electronic states. rev-vdW-DF2's also tested for a magnet, and the other methods have spin only where it found one. Free molecules and solids were relaxed in rev-vdW-DF2 too, in cells and meshes of their own, and each method has one cutoff for them and the slab. Atoms count as bonded within 1.22 times the sum of their covalent radii plus 0.1 Å, and hollows of different stacking aren't told apart. Wavenumbers are with the slab held still, so by the reduced mass the stretch of a bond to one of its atoms is too low, by up to about half where that atom is much the lighter.", "search": "The learned potential PET-MAD relaxed 112 starts, which were made by docking it at random sites. It then tried 64 changes to the lowest. Another learned potential relaxed 144 more starts. DFT relaxed 4 of the proposed structures.", "known_errors": ["Against 9 binding energies of H, O and small molecules on Ru, Rh and Ir, derived from measurements, the mean absolute error was 0.33 eV (29% of the mean size) in rev-vdW-DF2, 0.49 (43%) in r²SCAN+rVV10, 0.33 (29%) in optB88-vdW and 0.29 (25%) in RPBE. In rev-vdW-DF2, all of them were too strong. RPBE's error is mostly that of NH₃ and two alkanes, which it binds too weakly or not at all. In rev-vdW-DF2, 7 differences between them of over 0.2 eV (0.61 on average) were 25% off, and 100% had the right sign. So rev-vdW-DF2 missed our pass mark (0.2 eV and 25%, with differences under 50% off and 85% right in sign). Trends between faces are barely tested. No measured case had a halogen, a precursor or a large ligand, or was on Mo or a compound.", "In all 26 whole reactions that were checked against tabulated enthalpies (of metal halides, carbonyls and RuO₄), all four methods put the way from the gaseous precursor to the film too far uphill, by a mean 1.6 to 1.9 eV a molecule (47% to 57% of the mean size). Their spread doesn't show this error, and how it's shared among the steps is unknown.", "A random 75 early fragments were searched again, about three times as hard and from another seed. In rev-vdW-DF2 that found a state over 0.1 eV lower (3% of a mean formation energy) in 6 of them, by at most 0.8 eV. The larger ones among them had had about 50 to 65 starts on PET-MAD, where later ones have 112."], "first_starts_that_became_something_else_on_PET-MAD": {"Ti(NH2)F* + H*": 1}, "formation_energy_eV": {"reaction": "Ti(solid) + HF(g) + NH3(g) → TiH(NH2)F* + 0.5 H2(g)", "rev-vdW-DF2": -3.4, "r²SCAN+rVV10": -3.78, "optB88-vdW": -3.65, "RPBE": -2.37, "range": "1.41 eV, 43% of their mean size (0.38 eV without RPBE)", "signs": "agree"}, "in_rev-vdW-DF2": {"bonded": "Ti to 1 N and 4 Ti; F to 1 Ti; H to 1 Ti; N to 1 Ti", "bonds_to_the_slab_Å": {"Ti1–N(s)": [1.9], "Ti1–Ti(s)": [2.91, 2.92, 2.95, 2.98], "F2–Ti(s)": [2.29], "H3–Ti(s)": [1.92], "N4–Ti(s)": [2.27]}, "own_bonds_Å": {"Ti1–F2": 1.9, "Ti1–H3": 1.81, "Ti1–N4": 2.04, "N4–H5": 1.03, "N4–H6": 1.02}, "bader_charge_e": -0.25, "bader_charges_e": {"Ti1": 1.63, "F2": -0.75, "H3": -0.53, "N4": -1.29, "H5": 0.34, "H6": 0.34}, "work_function_eV": {"clean": 3.17, "with_it": 3.15}, "d_band_centre_of_the_bonded_atoms_when_clean_eV": 0.79, "largest_move_of_a_slab_atom_Å": 0.15, "wavenumbers_cm-1": "112 123 135 145 181 268 329 469 511 564 579 584 625 1066 1351 1470 3347 3437", "poses_and_their_eV_above_it_on_the_structures_mesh": [["Ti to 1 N and 4 Ti; F to 1 Ti; H to 1 Ti; N to 1 Ti", 0.0], ["Ti to 1 N and 4 Ti; F to 1 Ti; H to 1 Ti; N to 1 Ti", 0.17]], "structure_Å": "Ti1 0.00 0.00 1.88; F2 -1.79 -0.53 2.19; H3 -0.24 1.79 1.82; N4 1.99 0.26 2.23; H5 2.28 1.13 2.69; H6 2.62 -0.48 2.55; Ti(s) -2.10 -0.46 -0.07; Ti(s) -0.36 2.14 -0.07; Ti(s) 2.22 0.40 -0.02; Ti(s) 0.50 -2.16 -0.11; N(s) 0.06 -0.02 -0.02"}, "run_times": ["a search for a fragment's poses with the learned potential PET-MAD (102 atoms): 425 s on 16 vCPUs (AMD EPYC).", "relaxations with a learned potential, and not DFT (102 atoms): 29 s on one shared H100.", "rev-vdW-DF2 relaxation of a slab, 5 runs (96 to 102 atoms): 72 to 272 s each on 16 vCPUs (AMD EPYC, Intel Xeon).", "rev-vdW-DF2 single point on a slab, with a search for lower electronic states, 3 runs (96 to 102 atoms): 50 to 451 s each on 16 vCPUs (AMD EPYC, Intel Xeon).", "r²SCAN+rVV10 single point on a slab, with a search for lower electronic states, 2 runs (96 to 102 atoms): 131 to 168 s each on 16 vCPUs (AMD EPYC).", "optB88-vdW single point on a slab, with a search for lower electronic states, 2 runs (96 to 102 atoms): 62 to 105 s each on 16 vCPUs (AMD EPYC, Intel Xeon).", "RPBE single point on a slab, with a search for lower electronic states, 2 runs (96 to 102 atoms): 38 to 47 s each on 16 vCPUs (AMD EPYC, Intel Xeon).", "rev-vdW-DF2 force constants of an adsorbate by finite differences in the DFT code (102 atoms): 1,181 s on 16 vCPUs (Intel Xeon)."]}